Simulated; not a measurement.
{"formula": "Sr2SiSe4", "space_group": "Pnma", "property": "refractive index and optical absorption", "method": {"name": "r²SCAN+rVV10 by independent particles, moved to HSE06's gap, without excitons, local fields, phonons or spin–orbit coupling", "program": "dft", "known_error": "In our tests on 54 crystals with direct gaps over 1.2 eV, it missed the refractive index measured below the gap by 3% on average, while Abbe numbers were about a quarter too high, and absorption near the edge was often only half the measured."}, "notes": ["The onsets share the error of HSE06's gap. In our tests on 150 semiconductors to which it gave 1 to 4 eV, HSE06 missed the measured gap by 0.3 eV on average, and was up to about 1 eV too narrow in ionic ones.", "Coordinates of k are in the reciprocal axes of the conventional cell.", "The remaining notes are on the crystal's structure and ground state.", "The gap in r²SCAN+rVV10 is typically 20 to 30% too narrow, by our tests."], "structure": {"cell": {"a": 14.373, "b": 9.126, "c": 6.688}, "sites": [["Sr", "4a", 0, 0, 0], ["Sr", "4c", 0.2228, 0.25, 0.463], ["Si", "4c", 0.4043, 0.25, 0.8998], ["Se", "4c", 0.0522, 0.25, 0.726], ["Se", "4c", 0.4117, 0.25, 0.2377], ["Se", "8d", 0.1734, 0.553, 0.2711]], "relaxed_in": "r²SCAN+rVV10", "starting_structure": "a guess, made by putting other elements into another crystal's structure, and relaxing or resizing it with learned potentials"}, "values": {"refractive_index_at_long_wavelengths": 2.14, "electronic_permittivity": 4.57, "refractive_index_at_589_nm": 2.23, "refractive_index_at_589_nm_by_polarisation": {"along a": 2.22, "along b": 2.22, "along c": 2.25}, "birefringence_at_long_wavelengths": 0.027, "birefringence_at_589_nm": 0.033, "abbe_number": 17, "onset_of_direct_absorption_at_1_per_μm_eV": 3.78, "onset_above_band_gap_eV": 0.34, "onset_of_direct_absorption_at_10_per_μm_eV": 4.13, "direct_absorption_at_589_nm_per_μm": 0, "efficiency_of_an_ideal_solar_cell_0.5_μm_thick_by_direct_absorption_percent": 0.7}, "ground_state": {"method": "r²SCAN+rVV10", "program": "dft", "energy_above_hull_meV_per_atom": 40, "magnetic_order": "none"}, "notes_on_the_results": {"notes": ["Every transition is moved up by 0.59 eV, which makes the least direct gap 3.44 eV, as in HSE06. That is also its band gap.", "The transition across r²SCAN+rVV10's least direct gap, at a point near k = (0.09, 0, 0.44), is weak: its Kane energy 2|p|²/m is 0.09 eV, as a mean over polarisations (0.00 along a, 0.28 along b and 0.00 along c). The first transition at that point whose mean Kane energy is 1 eV or more lies 0.75 eV higher.", "Direct absorption that is under 1 per μm, but can still matter in a thick piece, begins at the least direct gap of 3.44 eV.", "Some polarisation reaches 1 per μm at 3.64 eV, and at 3.83 eV all of them do, a spread of 0.19 eV. By axis, it is first reached at 3.79 eV along a, 3.64 eV along b and 3.83 eV along c.", "Up to 10 eV, the mean ε₂, smoothed by 0.1 eV, has peaks of 8.5 at 6.7 eV and 5.8 at 8.4 eV.", "The remaining notes are on the crystal's structure and ground state.", "The crystal lies 40 meV per atom above another structure of this formula, one from our own calculations in space group P2_1."]}, "run_times": {"this_property": ["HSE06 single point with band energies (28 atoms, 12 k-points, bands at 9 k-points): 55 s on 32 vCPUs (Intel Xeon).", "r²SCAN+rVV10 single point with independent-particle optics (28 atoms, 24 k-points, 12-point k-mesh for the optics, 368 bands, k·p interpolation between the k-points): 1.8 min on 16 vCPUs (Intel Xeon).", "r²SCAN+rVV10 single point with independent-particle optics (28 atoms, 24 k-points, 1 k-point for the optics, 103 empty bands): 61 s on 16 vCPUs (Intel Xeon).", "Together these used 74 vCPU-minutes."]}}